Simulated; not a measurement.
{"fragment": "RuH2(PF3)4", "formula": "RuP4H2F12", "covered_by": "PF3*, 3 in the cell, or 1.9 a nm²", "face": "Ru(0001)", "about": "Part of a network of reactions for the thermal atomic layer deposition of Ru on itself. The slab was cut from the crystal at rev-vdW-DF2's lattice (a = 2.711, c = 4.276 Å), and is 6.4 Å thick, with its lowest 50% of atoms held. In rev-vdW-DF2's tests of this slab with Cl, CO and an adatom, a finer k-mesh than the energies' moved an energy of adsorption by up to 0.01 eV (0.5%), a wider cell (where the site was the same) by 0.01 eV (0.6%), and more held layers by 0.07 eV (3.3%), where the percentages are of those energies' mean size.", "method": "Plane-wave PAW DFT in our DFT code. rev-vdW-DF2 made the structures and vibrations, from starts that learned potentials proposed, and r²SCAN+rVV10, optB88-vdW and RPBE are single points on those structures. optB88-vdW is close kin to rev-vdW-DF2, so their agreement shows little. RPBE has no dispersion, so it binds large fragments too weakly, to the slab and to each other. A star marks what is adsorbed. Energies are electronic, with no zero-point energy unless they say so. PET-MAD ran with D3 dispersion. The slab is Ru100, with its lowest 50 atoms held, in a cell of 1.59 nm² by 27.5 Å, with a dipole correction. Its k-mesh is 2×2 shifted for structures and 3×3 shifted for energies, which are extrapolated from a Gaussian smearing of 0.2 eV. Each energy had a search for lower electronic states. rev-vdW-DF2's also tested for a magnet, and the other methods have spin only where it found one. In a bond or a structure the slab's atoms are marked (s) and the layer's (l), and z is from the slab's highest atom under the layer alone. Atoms count as bonded within 1.22 times the sum of their covalent radii plus 0.1 Å, and hollows of different stacking aren't told apart. Wavenumbers are with the slab held still, so by the reduced mass the stretch of a bond to one of its atoms is too low, by up to about half where that atom is much the lighter. The layer is held still too, so the stretch of a heavy atom's bond to one of its light atoms can be several times too low. The layer's copies are spectators, and whatever the equation names is added to them. Every structure has that same count, which stay whole on the slab but are arranged anew, and its energy is taken against the layer alone, as its own search arranged it, which needn't be the lowest way. What is added can squeeze the spectators into the rest of a small cell, which can cost more than on a wide face at this coverage. Only a metal atom that is added, bare or in a complex, may bond to spectators, and not if one of its ligands is their like. Any other bond to one counts as another species, and so as another step. Whether such a layer would form, or last at a process's temperature, isn't tested here.", "the_layer_alone_in_rev-vdW-DF2": {"copies_by_their_bonds": {"P to 1 Ru": 3}}, "known_errors": ["Against 9 binding energies of H, O and small molecules on Ru, Rh and Ir, derived from measurements, the mean absolute error was 0.33 eV (29% of the mean size) in rev-vdW-DF2, 0.49 (43%) in r²SCAN+rVV10, 0.33 (29%) in optB88-vdW and 0.29 (25%) in RPBE. In rev-vdW-DF2, all of them were too strong. RPBE's error is mostly that of NH₃ and two alkanes, which it binds too weakly or not at all. In rev-vdW-DF2, 7 differences between them of over 0.2 eV (0.61 on average) were 25% off, and 100% had the right sign. So rev-vdW-DF2 missed our pass mark (0.2 eV and 25%, with differences under 50% off and 85% right in sign). Trends between faces are barely tested. No measured case had a halogen, a precursor or a large ligand, or was on Mo or a compound.", "In all 26 whole reactions that were checked against tabulated enthalpies (of metal halides, carbonyls and RuO₄), all four methods put the way from the gaseous precursor to the film too far uphill, by a mean 1.6 to 1.9 eV a molecule (47% to 57% of the mean size). Their spread doesn't show this error, and how it's shared among the steps is unknown.", "That check is of clean faces. Among spectators only two values were checked, water's binding among O on Ru and CO's barrier to burning among O on Rh (with 0.44 of a layer, against the measured 0.5), and the mean absolute error was 0.18 eV (20% of the mean size) in rev-vdW-DF2, 0.33 (37%) in r²SCAN+rVV10, 0.18 (21%) in optB88-vdW and 0.27 (30%) in RPBE. These are too few for a pass.", "A lower arrangement may exist. A fragment that is no step's reactant has seldom had such a start.", "Of 161 random states and tops on covered faces, a search twice as long from another seed found one lower by over 0.1 eV for 29 (18%), by 1.12 eV at most, and only a higher one for 25. It found one for 1 of the 2 that had none.", "In 14 random cases with no spin in the narrower cells, VASP's r²SCAN+rVV10 gave the saddles' heights over their two ends within 0.008 eV of this program's on average (1.0% of their mean size), and 0.04 eV at worst."], "search": "The learned potential PET-MAD relaxed 56 starts, and then 32 changes to the lowest. The starts brought the free molecule down onto the layer or into a hole in it, or took its poses from the clean face, so a lower form may lie behind a barrier. One more had DFT's state on the clean face, held while the spectators settled. Some were set aside, as it broke up (9 starts). Another learned potential relaxed the lowest again. DFT relaxed 6 of the proposed structures.", "reaction": "RuH2(PF3)4(g) → RuH2(PF3)4*", "its_energy_eV": {"covered": {"rev-vdW-DF2": -0.88, "r²SCAN+rVV10": -1.32, "optB88-vdW": -1.2, "RPBE": 0.81, "range": "2.13 eV, 202% of their mean size (0.44 eV without RPBE)", "signs": "differ, but only by RPBE's"}}, "entrance": "PET-MAD pressed the molecule through the layer onto the slab and lifted it off in several ways, and DFT relaxed only the highest point of the lowest one or two, with the height of its centre held and springs that keep its bonds from stretching far, which can raise it. A point whose layer then moved by over 0.8 Å is passed over, so the easiest way in may be lower. It lay 4.1 Å from the slab, and at -0.29 eV against the free molecule in rev-vdW-DF2. So no clear barrier over the gas was seen, but the potential may hide one further in.", "in_rev-vdW-DF2": {"bonded": "H to 1 Ru", "bonds_to_the_slab_Å": {"H18–Ru(s)": [1.94]}, "own_bonds_Å": {"Ru1–P3": 2.24, "F2–P3": 1.57, "P3–F4": 1.57, "P3–F5": 1.57, "Ru1–P7": 2.25, "F6–P7": 1.57, "P7–F8": 1.57, "P7–F9": 1.57, "Ru1–P11": 2.25, "F10–P11": 1.57, "P11–F12": 1.57, "P11–F13": 1.57, "Ru1–P15": 2.29, "F14–P15": 1.57, "P15–F16": 1.57, "P15–F17": 1.58, "Ru1–H18": 1.77, "Ru1–H19": 1.64}, "bader_charge_e": -0.03, "bader_charges_e": {"Ru1": 0.2, "F2": -0.78, "P3": 2.44, "F4": -0.78, "F5": -0.78, "F6": -0.8, "P7": 2.45, "F8": -0.81, "F9": -0.78, "F10": -0.81, "P11": 2.44, "F12": -0.8, "F13": -0.79, "F14": -0.8, "P15": 2.38, "F16": -0.81, "F17": -0.79}, "work_function_eV": {"the_layer_alone": 5.58, "with_it": 4.97}, "wavenumbers_cm-1": "16 19 22 27 30 38 42 44 48 50 65 74 78 86 109 165 168 175 198 204 206 211 211 215 268 280 290 327 330 351 356 361 366 369 377 446 472 473 479 484 506 687 689 805 809 814 831 832 838 847 858 864 867 872 884 1416 1919", "to_the_nearest_spectators_Å": ["F12–F(l) 2.93", "F6–F(l) 2.93", "F8–F(l) 3.24"], "structure_Å": "Ru1 0.00 0.00 3.71; F2 0.71 1.05 6.76; P3 0.11 -0.15 5.94; F4 0.94 -1.31 6.58; F5 -1.22 -0.33 6.75; F6 -3.07 -1.24 3.27; P7 -1.59 -1.59 3.62; F8 -1.36 -2.80 2.64; F9 -1.84 -2.43 4.92; F10 3.14 0.28 2.76; P11 2.01 1.00 3.58; F12 2.15 2.46 3.00; F13 2.82 1.21 4.91; F14 -2.81 1.80 3.23; P15 -1.33 1.86 3.77; F16 -0.87 3.20 3.08; F17 -1.66 2.46 5.20; H18 0.02 -0.06 1.94; H19 0.94 -1.34 3.57; Ru(s) 0.10 0.04 0.00; F(l) 4.88 3.52 3.01; F(l) -4.41 -3.84 3.07; F(l) 1.48 -4.32 3.00"}, "notes": ["So that value says nothing of the layer's effect, and isn't given."], "doubts": ["Some of these results are doubtful; see the notes after them."], "notes_on_the_results": {"doubts": ["In rev-vdW-DF2 4 of 6 starts of RuH2(PF3)4* didn't stay as they were. The lowest of those became RuH(PF3)3* + PF3* + H*, 2.80 eV below the given state, which may be short-lived.", "On PET-MAD 9 of 56 starts of RuH2(PF3)4* broke up, so it may split where it reaches the slab, as most of those starts put it in a ready hole in the layer. Its state is only the lowest that stayed whole."]}, "run_times": ["a search for a fragment's layers with the learned potential PET-MAD (152 atoms): 3,733 s on 16 vCPUs (AMD EPYC).", "anneals by molecular dynamics, and relaxations with a learned potential, and not DFT (112 atoms): 30 s on one shared H100.", "relaxations with a learned potential, and not DFT, 2 runs (112 to 131 atoms): 1 to 6 s each on one shared H100.", "rev-vdW-DF2 relaxation of a slab in our DFT code, 10 runs (112 to 131 atoms): 169 to 1,816 s each on 16 vCPUs (AMD EPYC, Intel Xeon).", "rev-vdW-DF2 single point on a slab in our DFT code, with a search for lower electronic states, 4 runs (112 atoms): 56 to 1,360 s each on 16 vCPUs (AMD EPYC, Intel Xeon).", "a search for a fragment's poses with the learned potential PET-MAD (119 atoms): 2,589 s on 16 vCPUs (AMD EPYC).", "a search for a fragment's poses among spectators with the learned potential PET-MAD (131 atoms): 1,681 s on 16 vCPUs (Intel Xeon).", "a search for spectators' places around a held fragment with the learned potential PET-MAD (131 atoms): 404 s on 16 vCPUs (Intel Xeon).", "r²SCAN+rVV10 single point on a slab in our DFT code, with a search for lower electronic states, 4 runs (112 to 131 atoms): 497 to 879 s each on 16 vCPUs (AMD EPYC, Intel Xeon).", "optB88-vdW single point on a slab in our DFT code, with a search for lower electronic states, 4 runs (112 to 131 atoms): 122 to 244 s each on 16 vCPUs (AMD EPYC, Intel Xeon).", "RPBE single point on a slab in our DFT code, with a search for lower electronic states, 4 runs (112 to 131 atoms): 107 to 227 s each on 16 vCPUs (AMD EPYC, Intel Xeon).", "a run of our DFT code that needed more memory, 3 runs (112 to 131 atoms): 350 to 725 s each on 16 vCPUs (Intel Xeon).", "rev-vdW-DF2 single point on a slab in our DFT code, with a search for lower electronic states, 3 runs (112 to 131 atoms): 469 to 1,063 s each on 32 vCPUs (AMD EPYC, Intel Xeon).", "rev-vdW-DF2 force constants of an adsorbate by finite differences in our DFT code, 4 runs (131 atoms): 1,157 to 1,477 s each on 16 vCPUs (AMD EPYC).", "rev-vdW-DF2 relaxation with a molecule's height held in our DFT code, with the learned potential PET-MAD choosing the steps, 2 runs (131 atoms): 699 to 1,045 s each on 16 vCPUs (AMD EPYC, Intel Xeon)."]}